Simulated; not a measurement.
{"title": "Selective deposition: Ru(tmm)(CO)₃ [tricarbonyl(trimethylenemethane)ruthenium] on a layer of the inhibitor SiMe₃(NMe₂) [(dimethylamino)trimethylsilane] on bare Cu(110)", "layer": {"each_molecule_binds_by": "SiMe₃(NMe₂) → SiC₅H₁₄N* + ½ H₂", "molecules_in_the_full_cell": 2, "molecules_per_nm2": 1.9, "note": "The layer is taken as given here, whether or not it would form and last at a process's temperature."}, "notation": "A star marks what is bound to the surface, and an inhibitor's group is written as its formula in square brackets.", "series": [{"series": "Selective deposition: Ru(tmm)(CO)₃ [tricarbonyl(trimethylenemethane)ruthenium] on a layer of SiMe₃(NMe₂) [(dimethylamino)trimethylsilane] on each surface", "what_changes": "the surface"}, {"series": "Selective deposition: each precursor on a layer of SiMe₃(NMe₂) [(dimethylamino)trimethylsilane] on bare Cu(110)", "what_changes": "the precursor"}, {"series": "Selective deposition: Ru(tmm)(CO)₃ [tricarbonyl(trimethylenemethane)ruthenium] on a layer of each inhibitor on bare Cu(110)", "what_changes": "the inhibitor"}], "method": {"slab": "The slab was cut from the bulk crystal, with 6 atomic layers. The lowest 2 are held at the bulk's places. Learned potentials proposed the layer's packing. For this record DFT relaxed all but the 24 held atoms of the slab's 114 (Cu₇₂Si₂C₁₀H₂₈N₂), in a periodic cell of 10.07 by 10.68 Å at 90° (1.08 nm²) that is 27.5 Å high. Those atoms and that height are the full layer's.", "dft": "Plane-wave PAW DFT, with a cutoff of 540 eV (around which the plane waves fade out), a 2×2 mesh of k-points shifted from Γ by 0.5 and 0.5 of a step, Gaussian smearing of 0.2 eV and a dipole correction. Each gas is one molecule in a box, at the same cutoff. Structures were converged on r²SCAN+rVV10's own forces, to 0.05 eV/Å, or at worst 0.1, unless a doubt says otherwise, by our optimiser, in which a learned potential only chooses the next point. Each energy is then a single point with a search for lower electronic states, magnetic ones included. The values in optB88-vdW and rev-vdW-DF2 are such single points on r²SCAN+rVV10's structures, and not those methods' own minima or saddles.", "search": "The structures were proposed by the potential PET-MAD (PET-MAD-S 1.6, learned from r²SCAN without spin), with D3(BJ) added. For binding, the whole precursor was dropped on the layer from up to 32 starts, and the lowest were briefly annealed with the layer. A reaction's own start counts as bound too, unless the potential's way in to it has a hump that would hinder it. A lower start behind such a hump is noted, or listed as a reaction if it binds by over 1.8 eV. Each search's energies count from the lowest, in DFT, of a few forms of the layer alone, among them any lower one that it had itself made. These reactions were searched, unless a note says otherwise: the sort that is fastest on the clean face and up to two others, at the roomiest places that the layer leaves, and the likeliest of a few sorts of attack on the inhibitor. For each, the precursor was lowered into the layer from up to 32 starts, held with its bonds half made, and annealed. The lowest structures were climbed to saddles, or scanned along those bonds. Where the top was low, the precursor was also drawn back out by stages, to look for a higher point on its way in. DFT then converged the best path's top and its products, but didn't follow the path between them. A saddle has a negative curvature in DFT along the reacting bonds, and may have soft unstable motions besides. Where none was reached, the top is a structure that springs held, without the springs' energy, which can lie above or below the true saddle. Where the way in has a top too, the values are for the one whose free energy at 500 K is estimated to be higher, and each rate takes whichever is higher by its own method and temperature. A second learned potential also annealed some of the best structures, and its structure is used where DFT found that clearly lower. A lower pose or path, or another reaction altogether, may exist.", "states": "All of these are r²SCAN+rVV10's, unless a key names another method. An atom's number is its place in the cell, and a bonded neighbour is any atom within about 1.3 times the sum of the covalent radii, which at a saddle can be a mere contact. Energies count from the surface before the step, with any arriving gas far away. The dipole is the whole cell's, and is positive where its positive end is on top. The room above a site is the mean distance to the inhibitors' nearest heavy atom from points 1.5, 3 and 4.5 Å above it, each counted up to 6 Å. Positions are those of the precursor and the atoms that hold it, with the vacuum along +z.", "rates": "Rates are by transition-state theory, from each named method's energies on r²SCAN+rVV10's structures, with a value for each temperature. The spread is the range of the methods' logarithms. rev-vdW-DF2 and optB88-vdW are close kin, so their agreement shows little. Gases are ideal, with their translation, rigid rotation, symmetry number and spin. Estimated vibrations come from a rule of ours, which turns a gas's rigid motions into soft vibrations and is fitted to calculated ones, so their prefactors are only typical ones. On 919 calculated states, most of them outside that fit, it misses the free energy's thermal part by 12% on average (about 13-fold in a rate at 280 °C), and by far more with bulky ligands, so it's shifted to match a like calculated state where there is one. For a bulky precursor that is bonded or reacting on an insulator's layer, that shift instead comes from fits of ours to how tightly its structure is held, made on about 4,000 calculated states. With each face left out in turn, they miss those states' thermal part by 5% on average (about threefold in a rate at 250 °C). They're less sure in the most crowded states, and at a top that is no saddle. On a conductor's layer the same fits are used, and are less sure, since they were made on insulators. They're corrected there by half of their mean miss on the clean face, for that precursor or else for others. Every site is taken to cover 0.2 nm², to match the calculated one, to ignore its neighbours and to trap each molecule that strikes it while it's empty. Desorption follows from that by detailed balance. “At once” marks a constant over kT/h, about 10¹³ s⁻¹, where this theory fails and no spread is given. A reaction's rate is how fast an unreacted site is converted for good, if that were its only reaction. A product can fall back until its by-product leaves, or until a further step uses it up, which is assumed to take a second. Only the time that a site spends unreacted is counted, so a rate can exceed that step's. The rate includes the wait for a molecule, so it can't exceed the collisions, and methods that all reach that limit may still differ on the barrier. Tunnelling, other conformers and a weakly bound molecule's free gliding are left out, so the spread isn't the whole error. These are single steps on an ideal face, and not rates of growth."}, "known_errors": ["This method's transition states missed our check against measurements: r²SCAN+rVV10 put 18 of 19, mostly of small molecules on silicon and metals, lower against the gas than experiments do, and was off by 0.38 eV on average (76% of their mean size, or 3.7 decades in a rate at 250 °C), and rev-vdW-DF2 by 0.30 eV (59%). A second check judged r²SCAN+rVV10's mean errors by pass marks that we fixed beforehand. Its measurements are mostly of small molecules, and its desorptions mostly of weakly bound ones, near 200 K. The 55 free-energy barriers to desorption from metals were 22% off, mostly too high, which passes, but is no better than guessing one value for all (rev-vdW-DF2 was 30% off, mostly too low, and misses). Without Au and Ag r²SCAN+rVV10's error is 32%, which would miss. The 31 on bare oxides and graphite were 18% off, which passes (rev-vdW-DF2 was 29% off, and misses). The 20 prefactors of desorption were 1.5 decades off, mostly too high, which only just passes, but is no better than guessing one value for all. The 16 free-energy barriers to a first reaction on metals were 26% off, mostly too low, which misses (rev-vdW-DF2 was 26% off, mostly too low, and misses). The 14 free-energy barriers to a layer's decomposition on metals were 51% off, mostly too high, which misses, and is no better than guessing one value for all (rev-vdW-DF2 was 50% off, and misses). The worst was four times too high, in a perfect layer that left its fragments no free site, and 3 more layers gave no value. The 10 chances that a precursor reacts at a collision were 4.2 decades off, too high in 8, which misses, and is no better than guessing one value for all (rev-vdW-DF2 was 4.0 decades off, too high in 8, and misses). About half of those references are our estimates from the dose that saturates a face, whereas the calculation is for its best site. The 12 chances that H₂ or CH₄ reacts at a collision with a metal were 1.6 decades off, too high in 12, which passes (rev-vdW-DF2 was 1.0 decades off, too high in 10, and passes). The 43 full layers' densities were 27% off, which misses. On metals the outcome was right for 42 of 43 molecules that react on heating, and 18 of 27 that leave whole, which misses. Another 5 of its slowest cases hadn't ended. No rate was checked for a precursor of Mo, Ru or Hf, on a native oxide, or for any precursor on a layer.", "The layer is one packing in a small periodic cell, on an ideal slab, and a missing molecule repeats in every cell. A real layer has a range of gaps, and boundaries and dirt, and can spread aside to make room. A co-reactant can also change it, as by hydrolysing a silane's remaining ligands. So these numbers don't say whether a real film grows. No barrier in a layer has been checked against a measurement.", "Forty cases on layers were searched again, from another seed and with twice the effort. In r²SCAN+rVV10, 76 bound states moved by 0.06 eV on average (5% of the binding), and three were lower by 0.2 to 0.9 eV. 126 reactions' tops moved by 0.15 eV (13% of their mean distance from the gas's level): 12 were lower by 0.2 to 1.3 eV, and 14 higher by 0.2 to 1.0. So the fastest rate at 250 °C moved over a hundredfold on 17 of 75 faces. Both searches share their potentials and their rules for sites, and can miss the same path.", "Outside the rates, energies are electronic ones, extrapolated to no smearing, with no zero-point, thermal or entropy terms and no spin–orbit coupling. They hold for this slab and coverage, and the slab's size wasn't varied for this case.", "These are calculated steps on ideal slabs, and no forecast of whether or where a film grows, even where the methods agree. A rule that we built on such steps called 22 of 50 published cases of selective deposition rightly (44%), where always saying “no selectivity” gets 25."], "on_the_full_layer": {"the_layer_alone": {"room_above_the_roomiest_site_Å": 3.1, "work_function_eV": 3.14, "dipole_e_Å": 0.73}, "binding": {"value": {"quantity": "adsorption energy of the whole precursor, which is negative where it binds", "eV": {"r²SCAN+rVV10": -0.64, "optB88-vdW": -0.82, "rev-vdW-DF2": -0.54}, "agreement": "The slab's 3 methods with dispersion agree on the sign, and span 0.28 eV, or 44% of r²SCAN+rVV10's value."}, "held_by": "no bond or hydrogen bond, going by distances", "shortest_distances_Å": {"its O to the face's Cu": 3.18}, "height_of_its_Ru_above_the_undisturbed_layer's_highest_heavy_atom_Å": 1.1, "bader_charge_of_the_bound_molecule_e": -0.04}, "reactions": [{"sort": "scission of its Ru–tmm bond", "equation": "Ru(tmm)(CO)₃ → Ru(CO)₃* + tmm*"}, {"sort": "scission of its Ru–CO bond", "equation": "Ru(tmm)(CO)₃ → Ru(tmm)(CO)₂* + CO*"}], "not_searched": ["No attack on the inhibitor was searched, since none of the usual sorts suits it and this precursor.", "The clean face's reaction Ru(tmm)(CO)₃ → C₇H₅O₃Ru* + H*, by C–H scission wasn't searched here."], "rates": {"celsius": [150, 250, 350], "gas_pressure_Pa": 10, "log10_collisions_with_a_site_per_second": [4.2, 4.2, 4.1], "the_whole_molecule": {"vibrations": "estimated", "entropy_of_adsorption_J_per_mol_K_at_250_C_and_1_bar": -184, "desorption": {"log10_prefactor_per_second_at_250_C": 17.6, "arrhenius_activation_energy_eV_at_250_C": {"r²SCAN+rVV10": 0.53, "optB88-vdW": 0.7}, "log10_rate_constant_per_second": {"r²SCAN+rVV10": [11.2, 12.4, "at once"], "rev-vdW-DF2": [12.4, "at once", "at once"], "optB88-vdW": [9.2, 10.8, 11.9], "spread": [3.2, null, null]}}, "log10_share_of_sites_taken_if_it_did_not_react": {"r²SCAN+rVV10": [-7.0, -8.3, -9.1], "rev-vdW-DF2": [-8.2, -9.2, -9.9], "optB88-vdW": [-4.9, -6.6, -7.7], "spread": [3.3, 2.6, 2.2]}}, "reactions": [{"equation": "Ru(tmm)(CO)₃ → Ru(CO)₃* + tmm*"}, {"equation": "Ru(tmm)(CO)₃ → Ru(tmm)(CO)₂* + CO*"}]}}, "on_the_layer_with_one_molecule_missing": {"the_layer_alone": {"room_above_the_roomiest_site_Å": 5.0, "work_function_eV": 3.5, "dipole_e_Å": 0.55}, "binding": {"value": {"quantity": "adsorption energy of the whole precursor, which is negative where it binds", "eV": {"r²SCAN+rVV10": -2.18, "optB88-vdW": -1.46, "rev-vdW-DF2": -1.43}, "agreement": "The slab's 3 methods with dispersion agree on the sign, and span 0.75 eV, or 34% of r²SCAN+rVV10's value."}, "held_by": "bonding of its C to the face's Cu, bonding of its Ru to the face's Cu and bonding of its O to the face's Cu", "shortest_distances_Å": {"its C to the face's Cu": 1.96}, "height_of_its_Ru_above_the_undisturbed_layer's_highest_heavy_atom_Å": -2.6, "bader_charge_of_the_bound_molecule_e": -1.01}, "reactions": [{"sort": "scission of its Ru–tmm bond", "equation": "Ru(tmm)(CO)₃ → Ru(CO)₃* + tmm*"}], "not_searched": ["No further reaction was searched, since in the learned potential the precursor reacts freely with the face itself."], "rates": {"celsius": [150, 250, 350], "gas_pressure_Pa": 10, "log10_collisions_with_a_site_per_second": [4.2, 4.2, 4.1], "the_whole_molecule": {"vibrations": "estimated", "entropy_of_adsorption_J_per_mol_K_at_250_C_and_1_bar": -202, "desorption": {"log10_prefactor_per_second_at_250_C": 18.5, "arrhenius_activation_energy_eV_at_250_C": {"r²SCAN+rVV10": 2.13, "rev-vdW-DF2": 1.38, "optB88-vdW": 1.41}, "log10_rate_constant_per_second": {"r²SCAN+rVV10": [-6.9, -2.0, 1.3], "rev-vdW-DF2": [2.1, 5.3, 7.4], "optB88-vdW": [1.7, 4.9, 7.1], "spread": [9.0, 7.3, 6.1]}}, "log10_share_of_sites_taken_if_it_did_not_react": {"r²SCAN+rVV10": [0.0, 0.0, 0.0], "rev-vdW-DF2": [0.0, -1.1, -3.2], "optB88-vdW": [0.0, -0.8, -3.0], "spread": [0.0, 1.1, 3.2]}}, "reactions": [{"equation": "Ru(tmm)(CO)₃ → Ru(CO)₃* + tmm*"}]}}, "run_times": ["annealing of the layer with the learned potential PET-MAD and D3(BJ), 2 runs (93 to 114 atoms): 287 to 329 s each on 16 vCPUs (AMD EPYC, Intel Xeon).", "search for the precursor's poses on the layer with the learned potential PET-MAD and D3(BJ), 2 runs (110 to 131 atoms): 835 to 1,168 s each on 16 vCPUs (AMD EPYC).", "search for the precursor's reaction in the layer with the learned potential PET-MAD and D3(BJ), 3 runs (110 to 131 atoms): 2,492 to 4,432 s each on 16 vCPUs (AMD EPYC).", "r²SCAN+rVV10 relaxation of a molecule in the DFT code, with the learned potential PET-MAD choosing the steps (17 atoms): 42 s on 8 vCPUs (AMD EPYC).", "r²SCAN+rVV10 single point of a molecule in the DFT code, with a search for lower electronic states (17 atoms): 45 s on 8 vCPUs (AMD EPYC).", "r²SCAN+rVV10 relaxation, with the learned potential PET-MAD choosing the steps, 11 runs (93 to 131 atoms): 75 to 1,738 s each on 16 vCPUs (Intel Xeon).", "anneals by molecular dynamics, and relaxations with a learned potential, and not DFT, 6 runs (110 to 131 atoms): 55 to 177 s each on one shared H100.", "r²SCAN+rVV10 single point, with a search for lower electronic states, 11 runs (93 to 131 atoms): 470 to 1,788 s each on 16 vCPUs (AMD EPYC, Intel Xeon).", "r²SCAN+rVV10 search for a saddle in the DFT code, with the learned potential PET-MAD choosing the steps, 5 runs (110 to 131 atoms): 203 to 4,197 s each on 16 vCPUs (AMD EPYC, Intel Xeon).", "r²SCAN+rVV10 held relaxation, with the learned potential PET-MAD choosing the steps (131 atoms): 372 s on 16 vCPUs (Intel Xeon).", "rev-vdW-DF2 single point, with a search for lower electronic states, 11 runs (93 to 131 atoms): 320 to 1,032 s each on 16 vCPUs (AMD EPYC, Intel Xeon).", "optB88-vdW single point, with a search for lower electronic states, 11 runs (93 to 131 atoms): 298 to 980 s each on 16 vCPUs (AMD EPYC, Intel Xeon).", "rev-vdW-DF2 single point of a molecule in the DFT code, with a search for lower electronic states (17 atoms): 36 s on 8 vCPUs (AMD EPYC).", "optB88-vdW single point of a molecule in the DFT code, with a search for lower electronic states (17 atoms): 38 s on 8 vCPUs (AMD EPYC)."]}